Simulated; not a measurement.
{"series": "dmbd* → CH3C(CH)C(CH2)CH3* + H* (dmbd is 2,3-dimethylbutadiene, C6H10), on the clean faces of conductors", "what_changes": "the face", "about": "These values are gathered from the members' own records, and the series may have further members that aren't given here. A pair of members is compared in the methods that have both. The methods disagree on it if two put it in opposite orders, each by more than any stated margin, and it's otherwise too close to tell if one is within that margin. Signs are counted likewise. A percentage is null where the mean size is within the margin. Agreement between methods doesn't show that they're right.", "quantities": [{"quantity": "the reaction's energy, in eV", "methods_and_checks": ["Plane-wave PAW DFT. rev-vdW-DF2 made the structures and vibrations, from starts that learned potentials proposed, and r²SCAN+rVV10, optB88-vdW and RPBE are single points on those structures. optB88-vdW is close kin to rev-vdW-DF2, so their agreement shows little, and RPBE has no dispersion, so it binds large fragments too weakly. A star marks what is adsorbed. Each fragment is alone in its cell on a clean face, where a film that grows is crowded and rough. Energies are electronic, with no zero-point energy unless they say so. Against 9 binding energies of H, O and small molecules on Ru, Rh and Ir, derived from measurements, the mean absolute error was 0.33 eV (29% of the mean size) in rev-vdW-DF2, 0.49 (43%) in r²SCAN+rVV10, 0.33 (29%) in optB88-vdW and 0.29 (25%) in RPBE. In rev-vdW-DF2, all of them were too strong. RPBE's error is mostly that of NH₃ and two alkanes, which it binds too weakly or not at all. In rev-vdW-DF2, 7 differences between them of over 0.2 eV (0.61 on average) were 25% off, and 100% had the right sign. So rev-vdW-DF2 missed our pass mark (0.2 eV and 25%, with differences under 50% off and 85% right in sign). Trends between faces are barely tested. No measured case had a halogen, a precursor or a large ligand, or was on Mo or a compound."], "members": [{"member": "CsCl-type RuSi(110)", "rev-vdW-DF2": 0.41, "r²SCAN+rVV10": 0.42, "optB88-vdW": 0.44, "RPBE": 0.47}, {"member": "Ru(0001)", "rev-vdW-DF2": -0.42, "r²SCAN+rVV10": -0.47, "optB88-vdW": -0.37, "RPBE": -0.39}, {"member": "Ru(10-11)", "rev-vdW-DF2": -0.45, "r²SCAN+rVV10": -0.56, "optB88-vdW": -0.27, "RPBE": -0.24}, {"member": "Ru(10-15)", "rev-vdW-DF2": 0.17, "r²SCAN+rVV10": 0.1, "optB88-vdW": 0.36, "RPBE": 0.52}, {"member": "RuAl(110)", "rev-vdW-DF2": -0.06, "r²SCAN+rVV10": -0.32, "optB88-vdW": 0.09, "RPBE": 0.07}], "agreement": {"margin": 0.05, "all methods but RPBE": {"on_each_member's_sign": {"agree": 4, "disagree": 1}, "on_each_pair's_order": {"agree": 9, "disagree": 1}}, "all methods": {"on_each_member's_sign": {"agree": 4, "disagree": 1}, "on_each_pair's_order": {"agree": 8, "disagree": 1, "too_close_to_tell": 1}}, "r²SCAN+rVV10 against rev-vdW-DF2": {"on_each_member's_sign": {"agree": 5, "disagree": 0}, "on_each_pair's_order": {"agree": 9, "disagree": 0, "too_close_to_tell": 1}, "mean_difference": -0.096, "mean_absolute_difference_as_percent_of_the_mean_size": 33.1, "mean_absolute_difference_in_changes_between_members_as_percent_of_their_mean_size": 26.0}, "optB88-vdW against rev-vdW-DF2": {"on_each_member's_sign": {"agree": 4, "disagree": 1}, "on_each_pair's_order": {"agree": 9, "disagree": 0, "too_close_to_tell": 1}, "mean_difference": 0.12, "mean_absolute_difference_as_percent_of_the_mean_size": 39.7, "mean_absolute_difference_in_changes_between_members_as_percent_of_their_mean_size": 19.5}, "RPBE against rev-vdW-DF2": {"on_each_member's_sign": {"agree": 4, "disagree": 1}, "on_each_pair's_order": {"agree": 8, "disagree": 0, "too_close_to_tell": 2}, "mean_difference": 0.156, "mean_absolute_difference_as_percent_of_the_mean_size": 51.7, "mean_absolute_difference_in_changes_between_members_as_percent_of_their_mean_size": 34.2}}}, {"quantity": "the barrier, as the rise from the reactants to the highest of them, the top and the products, in eV", "methods_and_checks": ["Plane-wave PAW DFT. rev-vdW-DF2 made the structures and vibrations, from starts that learned potentials proposed, and r²SCAN+rVV10, optB88-vdW and RPBE are single points on those structures. optB88-vdW is close kin to rev-vdW-DF2, so their agreement shows little, and RPBE has no dispersion, so it binds large fragments too weakly. A star marks what is adsorbed. Each fragment is alone in its cell on a clean face, where a film that grows is crowded and rough. Energies are electronic, with no zero-point energy unless they say so. Against 15 barriers of small molecules on Ru, Rh, Ir and NiAl, derived from measurements (three are those of functionals that match molecular beams, one of them RPBE), the mean absolute error was 0.41 eV (46% of the mean size) in rev-vdW-DF2, 0.50 (55%) in r²SCAN+rVV10, 0.35 (39%) in optB88-vdW and 0.16 (18%) in RPBE. On average rev-vdW-DF2 put the 7 from the gas 0.56 eV (77%) too low, the 5 splittings on the surface 0.29 eV (31%) too low and the 3 recombinations 0.28 eV (22%) too high. In rev-vdW-DF2, 29 differences between them of over 0.2 eV (0.87 on average) were 58% off, and 86% had the right sign. So rev-vdW-DF2 missed our pass mark (0.2 eV and 25%, with differences under 50% off and 85% right in sign). RPBE met it. Trends between faces are barely tested. No measured case had a halogen, a precursor or a large ligand, or was on Mo or a silicide."], "members": [{"member": "CsCl-type RuSi(110)", "rev-vdW-DF2": 1.22, "r²SCAN+rVV10": 1.27, "optB88-vdW": 1.29, "RPBE": 1.36}, {"member": "Ru(0001)", "rev-vdW-DF2": 0.22, "r²SCAN+rVV10": 0.22, "optB88-vdW": 0.27, "RPBE": 0.25}, {"member": "Ru(10-11)", "rev-vdW-DF2": 0.31, "r²SCAN+rVV10": 0.27, "optB88-vdW": 0.48, "RPBE": 0.53}, {"member": "Ru(10-15)", "rev-vdW-DF2": 0.86, "r²SCAN+rVV10": 0.91, "optB88-vdW": 0.9, "RPBE": 0.88}, {"member": "RuAl(110)", "rev-vdW-DF2": 0.45, "r²SCAN+rVV10": 0.27, "optB88-vdW": 0.6, "RPBE": 0.57}], "agreement": {"margin": 0.05, "all methods but RPBE": {"on_each_member's_sign": {"agree": 5, "disagree": 0}, "on_each_pair's_order": {"agree": 7, "disagree": 0, "too_close_to_tell": 3}}, "all methods": {"on_each_member's_sign": {"agree": 5, "disagree": 0}, "on_each_pair's_order": {"agree": 7, "disagree": 0, "too_close_to_tell": 3}}, "r²SCAN+rVV10 against rev-vdW-DF2": {"on_each_member's_sign": {"agree": 5, "disagree": 0}, "on_each_pair's_order": {"agree": 7, "disagree": 0, "too_close_to_tell": 3}, "mean_difference": -0.024, "mean_absolute_difference_as_percent_of_the_mean_size": 10.5, "mean_absolute_difference_in_changes_between_members_as_percent_of_their_mean_size": 21.6}, "optB88-vdW against rev-vdW-DF2": {"on_each_member's_sign": {"agree": 5, "disagree": 0}, "on_each_pair's_order": {"agree": 10, "disagree": 0}, "mean_difference": 0.096, "mean_absolute_difference_as_percent_of_the_mean_size": 15.7, "mean_absolute_difference_in_changes_between_members_as_percent_of_their_mean_size": 14.1}, "RPBE against rev-vdW-DF2": {"on_each_member's_sign": {"agree": 5, "disagree": 0}, "on_each_pair's_order": {"agree": 9, "disagree": 0, "too_close_to_tell": 1}, "mean_difference": 0.106, "mean_absolute_difference_as_percent_of_the_mean_size": 17.3, "mean_absolute_difference_in_changes_between_members_as_percent_of_their_mean_size": 20.0}}}]}